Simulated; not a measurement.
{"formula": "C5H5BrN2", "space_group": "P2_1/c", "property": "band gap under pressure", "method": {"name": "r²SCAN+rVV10, from cells of slightly less and more volume with the shape and atoms relaxed, at 0 K", "program": "dft", "known_error": "In our tests of r²SCAN on nine mostly stiff crystals without moments, the gap's dE/d ln V was on average 1.0 eV from the measured one and its dE/dP 7 meV per GPa, though a soft crystal's error per GPa can be many times that."}, "notes": ["Its molecules, chains or layers are only weakly bound to one another, so the modulus, and any slope per GPa, is rough.", "The remaining notes are on the crystal's structure and ground state.", "In a crystal of molecules, the gap in r²SCAN+rVV10 was typically 35 to 45% narrower than by G₀W₀ in our tests."], "caution": "Some of these results are doubtful; see the notes after them.", "values": {"gap_slope_with_pressure_meV_per_GPa": -87.9, "gap_slope_with_log_volume_eV": 1.03, "least_direct_gap_slope_with_log_volume_eV": 0.7, "hydrostatic_bulk_modulus_GPa": 11.7}, "structure": {"cell": {"a": 12.07, "b": 3.884, "c": 12.743, "beta": 109.43}, "sites": [["C", "4e", 0.1392, 0.1868, 0.3363], ["C", "4e", 0.1813, 0.5746, 0.0086], ["C", "4e", 0.2514, 0.1366, 0.3328], ["C", "4e", 0.297, 0.6371, 0.0095], ["C", "4e", 0.3317, 0.5357, 0.9219], ["H", "4e", 0.0566, 0.6405, 0.0842], ["H", "4e", 0.0733, 0.1828, 0.7682], ["H", "4e", 0.1943, 0.6856, 0.6544], ["H", "4e", 0.2766, 0.235, 0.2645], ["H", "4e", 0.4201, 0.5873, 0.9226], ["N", "4e", 0.1042, 0.0832, 0.4201], ["N", "4e", 0.1444, 0.6578, 0.0942], ["Br", "4e", 0.4071, 0.6493, 0.6359]], "relaxed_in": "r²SCAN+rVV10", "starting_structure": "a measured one from the Crystallography Open Database"}, "ground_state": {"method": "r²SCAN+rVV10", "program": "dft", "energy_above_hull_meV_per_atom": 279, "band_gap_eV": 3.32, "magnetic_order": "none"}, "notes_on_the_results": {"notes": ["With 2% less and more volume (steps of 0.02 in ln V), and the shape and atoms relaxed, the pressure changes by +0.25 and −0.22 GPa, which is a bulk modulus of 11.7 GPa. Each 1% of volume changes a by 0.21%, b by 0.58% and c by 0.21%, and the angles too.", "The r²SCAN+rVV10 gap changes by −22 meV when squeezed and by +20 meV when stretched, so dE/d ln V is 1.03 eV and dE/dP is −87.9 meV per GPa.", "The least direct gap changes by −14 meV when squeezed and by +14 meV when stretched, so its dE/d ln V is 0.70 eV and its dE/dP is −59.7 meV per GPa.", "A slope of under 1 eV in the volume is within the method's error, so even its sign is unsure.", "The remaining notes are on the crystal's structure and ground state.", "Learned potentials relaxed some other structures of this formula and put them higher, and DFT didn't calculate them, so one may still be lower."]}, "run_times": {"this_property": ["r²SCAN+rVV10 relaxation in a fixed cell, 9 runs (52 atoms, 72 k-points): from 29 s (1 step) to 1.9 min (8 steps) on 16 vCPUs (Intel Xeon), summing to 7.6 min.", "r²SCAN+rVV10 single point with band energies, 3 runs (52 atoms, 18 k-points): from 7 s (bands at 19 k-points) to 14 s (bands at 39 k-points) on 16 vCPUs, summing to 33 s.", "Together these used 2.2 vCPU-hours."]}}